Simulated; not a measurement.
{"formula": "FeSn2", "space_group": "Fm-3m", "property": "Mössbauer parameters", "of": {"nucleus": "119Sn"}, "method": {"name": "r²SCAN", "program": "dft", "known_error": "In our tests its isomer shifts missed 27 measured ones by 0.12 mm/s on average, and its splittings were typically a quarter off, and too large for tin(II)."}, "notes": ["The parameters are for atoms at rest. Velocities are for the γ ray of 23.87 keV. The splitting has the sign of eQVzz, for the excited level's tabulated quadrupole moment Q of −132 mb (Stone, IAEA, INDC(NDS)-0833, 2021).", "The hyperfine field rests on the calculated magnetic order, leaves out its orbital and dipolar parts, and isn't given as a value. At Sb in Pd₂MnSb it was 15% too large (Phys. Rev. C 13, OSTI 7362589).", "The isomer shift is against CaSnO₃ or SnO₂, from the density at the nucleus by a straight line that is fitted to the measured shifts of 27 sites. How well it ranks similar crystals hasn't been tested.", "Spin–orbit coupling is left out, which can move the gradients at and beside Sn. In our tests it moved some heavy elements' by next to nothing, and Bi's in Bi₂Se₃ by over half.", "The gradients are those of the magnetic state, whose order, uneven filling of the orbitals or slight distortion can give a site a gradient or an asymmetry that the structure's symmetry forbids.", "The remaining notes are on the crystal's structure and ground state.", "r²SCAN puts the magnetic metals Cr, Fe and Co too low in energy beside many of their compounds, so one that has been made can seem unstable, most of all where that element is among its competing phases. r²SCAN puts grey tin, the reference for Sn, about 0.1 eV per atom too far below white tin, the metal (against the real difference in Mehl et al., arXiv:2010.07168). So a metal's formation energy can be about 0.1 eV too high for each Sn atom, as our fit to measured intermetallics also finds, with a wide scatter. That changes its energy above the hull only where elemental Sn is a competing phase.", "r²SCAN can give a metal moments that are too large, or that the real one lacks, and can choose the wrong order."], "caution": "The crystal's structure or ground state is in some doubt; see the notes after the results.", "structure": {"cell": {"a": 6.394}, "sites": [["Fe", "4a", 0, 0, 0], ["Sn", "8c", 0.25, 0.25, 0.25]], "relaxed_in": "r²SCAN", "starting_structure": "a calculated one from the Alexandria database"}, "values": {"sites": {"Sn": {"isomer_shift_mm_per_s": 2.01, "quadrupole_splitting_mm_per_s": -0.06, "Vzz_1e21_V_per_m2": 0.68, "asymmetry": 0, "Vzz_axis": "along ⟨100⟩", "contact_hyperfine_field_T": null}}}, "ground_state": {"method": "r²SCAN", "program": "dft", "energy_above_hull_meV_per_atom": 206, "magnetic_order": "antiferromagnetic"}, "notes_on_the_results": {"notes": ["At Sn, a coarser mesh of k-points changes the quadrupole splitting by 0.01 mm/s.", "At Sn the calculation gives a contact hyperfine field of zero.", "By Löwdin's projections, Sn's valence shell holds 1.50 s and 2.77 p electrons, of which the p orbital along the axis of Vzz holds 0.91 electrons, and the two across it 0.93 each on average. These counts move charge from anions to cations, so they compare only between sites with like neighbours, and to about 0.03 electron. In our tests an imbalance of under 0.2 electron followed the gradient poorly. In a few test crystals an s electron was worth about +3.6 mm/s of shift, and a p electron −0.4.", "The structure's symmetry would allow no gradient at Sn, but the magnetic order, or a distortion too slight to be shown, breaks that symmetry.", "The remaining notes are on the crystal's structure and ground state.", "Another structure of this formula, a measured one (COD 8102963) in space group I4/mcm, lies 81 meV per atom below the crystal.", "In its magnetic order, a distortion strains the crystal by up to 1.3%, which is averaged out in the structure that is given."]}, "run_times": {"this_property": ["r²SCAN single point with electric field gradients, 2 runs (6 atoms, spin-polarised): 20 s (1,372 k-points) and 63 s (2,916 k-points) on 16 vCPUs (Intel Xeon).", "r²SCAN single point (6 atoms, 640 k-points, spin-polarised): 23 s on 4 vCPUs (Intel Xeon).", "Together these used 24 vCPU-minutes."]}}